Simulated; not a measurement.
{"material": "amorphous Sn₇₂W₁₈Si₁₀ oxide", "nominal_atomic_percent": {"O": 68.55, "Si": 3.14, "Sn": 22.64, "W": 5.66}, "how_its_cells_were_made": "The learned potential PET-MAD-S 1.6 cooled 6 melts of about 102 atoms (starting temperature 3300 to 3700 K) at 73 to 82 K/ps, with its pressure corrected to DFT's, to 45% of their starting temperature, and then to 300 K in a few ps. VASP, in r²SCAN+rVV10 without spin, then relaxed each glass's atoms and volume at 0 K. Springs kept the hot anions from pairing. So fast a quench leaves more disorder than a real glass has, and the composition may really crystallise or unmix.", "cell": "Number 5 of 6. One cell's values scatter about the glass's.", "atoms_in_the_cell": {"O": 70, "Si": 3, "Sn": 23, "W": 6}, "structure": {"method": "A learned potential's quench, last relaxed in r²SCAN+rVV10 by our DFT code.", "cubic_cell_side_angstrom": 11.139, "positions_angstrom": {"O": [[10.43, 2.17, 1.06], [9.15, 2.05, 4.88], [9.27, 10.16, 5.85], [9.84, 9.41, 8.7], [9.34, 5.66, 4.35], [8.32, 8.15, 4.57], [7.04, 2.77, 8.26], [3.15, 0.07, 7.61], [8.65, 0.16, 2.59], [5.28, 4.87, 8.74], [5.3, 10.84, 1.49], [6.15, 2.89, 5.1], [6.34, 6.0, 5.41], [3.59, 4.24, 3.46], [9.37, 0.87, 10.0], [6.5, 9.96, 3.5], [3.06, 8.58, 6.09], [6.9, 0.62, 5.45], [6.47, 0.25, 9.04], [6.35, 4.76, 3.16], [1.89, 2.83, 7.65], [9.4, 7.37, 10.12], [10.94, 3.6, 3.36], [0.43, 9.56, 6.49], [9.45, 7.31, 6.9], [9.42, 5.11, 8.35], [8.2, 5.13, 10.44], [8.08, 4.33, 6.5], [6.92, 9.01, 7.19], [1.67, 8.18, 8.46], [1.92, 2.83, 5.05], [8.5, 6.42, 2.03], [3.95, 6.16, 6.09], [5.95, 7.39, 2.92], [0.93, 8.13, 0.32], [7.05, 6.56, 7.88], [8.52, 3.49, 2.17], [10.91, 10.73, 0.78], [1.74, 4.11, 1.5], [3.97, 9.11, 2.97], [10.74, 3.28, 9.91], [2.17, 10.2, 1.6], [3.02, 6.69, 2.23], [5.49, 8.72, 5.22], [11.01, 8.73, 3.52], [2.12, 10.68, 4.17], [0.54, 1.03, 6.38], [7.65, 8.99, 1.25], [2.95, 1.7, 2.17], [7.46, 0.31, 0.14], [8.75, 1.15, 7.69], [6.48, 1.66, 2.79], [4.91, 3.79, 0.77], [0.42, 5.99, 9.47], [0.48, 6.6, 5.84], [10.87, 3.64, 6.45], [3.59, 6.04, 10.67], [4.53, 0.72, 4.4], [3.75, 2.64, 9.27], [4.54, 7.6, 8.47], [1.64, 1.45, 10.78], [0.25, 1.11, 3.26], [6.81, 8.09, 9.93], [4.15, 8.64, 11.09], [2.5, 5.33, 8.11], [5.96, 6.38, 0.35], [0.43, 0.36, 8.99], [4.24, 3.55, 6.5], [7.15, 2.67, 10.83], [10.53, 5.36, 0.7]], "Si": [[5.38, 8.71, 3.59], [0.96, 2.62, 6.3], [5.95, 1.45, 4.35]], "Sn": [[2.65, 8.3, 1.27], [2.22, 10.36, 6.11], [9.88, 4.98, 2.49], [8.25, 8.13, 8.42], [3.67, 0.01, 2.75], [7.82, 7.13, 0.29], [4.95, 4.63, 4.82], [6.58, 3.38, 1.63], [7.38, 9.79, 5.38], [5.51, 7.38, 6.72], [7.89, 2.35, 6.29], [7.46, 6.44, 3.8], [0.55, 10.4, 2.8], [9.59, 1.93, 3.01], [9.91, 5.33, 6.34], [2.27, 1.28, 8.87], [10.34, 11.01, 7.42], [2.19, 7.02, 6.92], [1.75, 2.92, 3.1], [10.31, 8.37, 5.36], [3.5, 4.94, 1.48], [7.38, 4.73, 8.52], [0.16, 8.07, 9.67]], "W": [[4.86, 7.23, 10.24], [10.24, 4.95, 10.08], [10.98, 1.07, 10.93], [7.61, 1.4, 9.57], [7.14, 10.66, 1.67], [3.76, 4.05, 8.12]]}}, "density": {"method": "The volume that VASP's r²SCAN+rVV10 gave after the learned potential's quench.", "known_error": "It was 4% from the measured density (root mean square) in 45 oxide glasses and dense films.", "g_per_cm3": 6.05}, "thermal_conductivity": {"method": "Calculated by the harmonic theory of Allen and Feldman, in r²SCAN+rVV10 without spin, by our plane-wave PAW DFT code. That relaxed the cell's atoms again at its volume, to 0.003 eV/Å, and found its force constants by perturbation theory, at 500 eV and Γ. They were interpolated to 4×4×4 wavevectors, with the long-ranged forces of the Born charges. A mode's diffusivity sums its couplings to the others by the heat flux, and we gave that sum's delta function a Gaussian's standard deviation of 1.1 meV, which is four spacings of the lower half of the modes. The modes have Bose–Einstein statistics, and the structure is frozen at every temperature. Anharmonicity, the long free paths of sound waves, any electrons' heat and a film's interfaces are left out.", "known_error": "It usually reads low, and it failed its check on films. For about 55 bulk oxide glasses at room temperature, it gave a median 0.8 of the measured value, and 0.65 to 1.1 for eight in ten. About a quarter of those were measured as diffusivities, which we multiplied by our own heat capacities. For 19 oxide and nitride films the median was 0.8 too, but that range was 0.5 to 1.6, and it predicted the changes between one laboratory's films no better than assuming none. In–Zn and In–Ga–Zn oxides read 0.45 to 0.75, and no oxide of Hf or Zr could be checked. Other temperatures are nearly unchecked, and the cold values can be much lower still, as Si₃N₄'s was at 100 K.", "at_300_k_w_per_m_k": 0.635, "along_x_y_and_z_at_300_k_w_per_m_k": [0.602, 0.66, 0.644], "by_temperature_w_per_m_k": {"100 K": 0.363, "150 K": 0.473, "200 K": 0.547, "250 K": 0.598, "300 K": 0.635, "400 K": 0.682, "500 K": 0.71, "600 K": 0.726}}, "dielectric_response": {"method": "Perturbation theory in r²SCAN+rVV10 by our DFT code, on a shifted 2×2×2 mesh, with the ions' part from the harmonic modes at Γ. One soft mode can dominate that part in a cell.", "known_error": "These weren't themselves checked against measurements. In 356 oxide cells both constants were a median 2% above those of a method in VASP, whose static constant erred by about 25% against measured oxides. That one was 1.6 to 1.8 times too high for five of nine films with much La or Zr, and only 0.4 to 0.6 of the four highest measured constants, those of Nb₂O₅, SrTa₂O₆, LaLuO₃ and a bismuth borate.", "electronic_dielectric_constant": 3.91, "static_dielectric_constant": 11.9, "mean_born_charges_e": {"O": -1.97, "Si": 3.34, "Sn": 4.16, "W": 5.35}}, "run_times": ["r²SCAN+rVV10 relaxation, perturbation theory with a field and Allen–Feldman sums in our DFT code (102 atoms): 696 s on 16 vCPUs (AMD EPYC)."]}